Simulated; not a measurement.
{"formula": "Fe2MnSi", "space_group": "Fm-3m", "property": "vacancy", "of": {"defect": "Fe vacancy", "charge": 0}, "method": {"name": "r²SCAN supercell, relaxed in a fixed cell", "program": "dft", "known_error": "In 25 pure metals the vacancy's energy was 0.3 eV from the measured one on average and up to 1.1 eV off; no alloy or metallic compound was checked, and of magnetic compounds only two oxides, whose O vacancies were 0.3 and 0.9 eV too high."}, "notes": ["Those differ slightly, which adds to the error of any difference between the runs, and can by itself fail a check.", "It is in an antiferromagnetic supercell of 88 atoms that repeats every 10.4 Å.", "In the compound the chemical potential of Fe is at most its element's, and wherever it is lower, the vacancy costs less by as much.", "The remaining notes are on the crystal's structure and ground state.", "A real form can lie above another if it is made at high pressure or temperature. DFT can also misrank two forms, as r²SCAN puts rutile above anatase, and hcp Co above bcc.", "r²SCAN puts the magnetic metals Cr, Fe and Co too low in energy beside many of their compounds, so one that has been made can seem unstable, most of all where that element is among its competing phases.", "r²SCAN can give a metal moments that are too large, or that the real one lacks, and can choose the wrong order."], "caution": "The crystal's structure or ground state is in some doubt; see the notes after the results.", "values": {"formation_energy_with_its_atom_put_in_its_element_eV": 0.8, "the_same_with_no_atom_moved_eV": 1.22, "element_as": "ferromagnetic bcc Fe (space group Im-3m)", "change_of_net_moment_muB": 0.3}, "structure": {"cell": {"a": 5.57}, "sites": [["Fe", "8c", 0.25, 0.25, 0.25], ["Mn", "4a", 0, 0, 0], ["Si", "4b", 0.5, 0.5, 0.5]], "relaxed_in": "r²SCAN", "starting_structure": "a calculated one from the Materials Project"}, "ground_state": {"method": "r²SCAN", "program": "dft", "energy_above_hull_meV_per_atom": 85, "magnetic_order": "antiferromagnetic"}, "notes_on_the_results": {"notes": ["Relaxing moves the nearest atoms: 4 Mn by 0.17 Å inwards on average; 4 Si by 0.02 Å inwards on average; 6 Fe by 0.04 Å outwards on average.", "A learned potential (PET-OMat) gave DFT its first guess, and found no other low minimum by pushing the atoms around this vacancy.", "The remaining notes are on the crystal's structure and ground state.", "Another structure of this formula, one built by analogy with a form of Fe₂CoSi, in space group F-43m, lies 6 meV per atom below the crystal.", "In its magnetic order, a distortion strains the crystal by up to 0.4% and shifts atoms by up to 0.03 Å, which is averaged out in the structure that is given."]}, "run_times": {"this_property": ["The learned potential PET-OMat, relaxations of a supercell with a vacancy (87 atoms, 1 defect position): 27 s on 16 vCPUs (AMD EPYC).", "r²SCAN relaxation in a fixed cell, 2 runs (3×3×3 k-mesh, spin-polarised, 5 steps): 6.6 min (88 atoms) and 6.8 min (87 atoms) on 16 vCPUs (AMD EPYC).", "r²SCAN single point, 2 runs (8 atoms, spin-polarised): 43 s (297 k-points) and 4.9 min (1,980 k-points) on 16 vCPUs (AMD EPYC).", "r²SCAN single point (87 atoms, 180 k-points, spin-polarised): 4.3 h on 32 vCPUs (Intel Xeon).", "r²SCAN single point (87 atoms, 3×3×3 k-mesh, spin-polarised): 18 min on 16 vCPUs (AMD EPYC).", "Together these used 147 vCPU-hours.", "Its runs, timed or not, include those on the perfect crystal, but not any shared ones behind its element's energy."]}}